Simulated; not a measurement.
{"formula": "SrB6", "space_group": "Pm-3m", "property": "vacancy", "of": {"defect": "Sr vacancy", "charge": 0}, "method": {"name": "r²SCAN supercell, relaxed in a fixed cell", "program": "dft", "known_error": "In 25 pure metals the vacancy's energy was 0.3 eV from the measured one on average and up to 1.1 eV off; no alloy or metallic compound was checked, and of magnetic compounds only two oxides, whose O vacancies were 0.3 and 0.9 eV too high."}, "notes": ["It is in a supercell of 84 atoms that repeats every 10.3 Å.", "In the compound the chemical potential of Sr is at most its element's, and wherever it is lower, the vacancy costs less by as much."], "caution": "Some of these results are doubtful; see the notes after them.", "structure": {"cell": {"a": 4.189}, "sites": [["Sr", "1a", 0, 0, 0], ["B", "6f", 0.2035, 0.5, 0.5]], "relaxed_in": "r²SCAN", "starting_structure": "a measured one from the Crystallography Open Database"}, "values": {"formation_energy_with_its_atom_put_in_its_element_eV": 5.83, "the_same_with_no_atom_moved_eV": 5.96, "element_as": "fcc Sr (space group Fm-3m, ferromagnetic in r²SCAN, unlike the real metal; the moments lower that metal by about 8 meV per Sr atom)", "change_of_net_moment_muB": 0.0}, "ground_state": {"method": "r²SCAN", "program": "dft", "energy_above_hull_meV_per_atom": 0, "magnetic_order": "none"}, "notes_on_the_results": {"notes": ["Relaxing moves the nearest atoms: 24 B by 0.01 Å inwards.", "The defect shifts the Fermi level of so small a cell, so the energy can lie 0.5 eV above a lone defect's.", "A learned potential (PET-OMat) gave DFT its first guess, and found no other low minimum by pushing the atoms around this vacancy.", "The remaining notes are on the crystal's structure and ground state.", "The ground state's bands, in r²SCAN, touch or overlap only slightly, and that functional can close a real gap."]}, "run_times": {"this_property": ["The learned potential PET-OMat, relaxations of a supercell with a vacancy (83 atoms, 1 defect position): 56 s on 16 vCPUs (AMD EPYC).", "r²SCAN relaxation in a fixed cell, 2 runs (18 k-points, 4 steps): 19 s (83 atoms) and 19 s (84 atoms) on 16 vCPUs (AMD EPYC).", "r²SCAN single point, 5 runs: from 8 s (7 atoms, 720 k-points) to 40 s (83 atoms, 60 k-points) on 16 vCPUs (AMD EPYC), summing to 2.3 min.", "r²SCAN single point (7 atoms, 216 k-points): 6 s on 4 vCPUs (AMD EPYC).", "Together these used 63 vCPU-minutes.", "Its runs, timed or not, include those on the perfect crystal, but not any shared ones behind its element's energy."]}}